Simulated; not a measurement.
{"formula": "TaPd4Pt4", "space_group": "I4/mmm", "property": "optical response and colour of a metal", "method": {"name": "r²SCAN", "program": "dft", "known_error": "In our tests on 21 metals, its reflectance near 633 nm missed the measured one by 4 percentage points in the median, but by 19 to 28 in copper, TiN and AuAl₂, and in an earlier test by 38 in VN."}, "notes": ["The spectrum is that of independent particles, without local fields or spin–orbit coupling. The free electrons' damping isn't calculated, but taken as 0.1 eV. The transitions between bands are smeared by 0.1 eV, and their lifetimes, which would smooth peaks and dips, are left out.", "A reflectance is a flat surface's at normal incidence, and the colour is that of its mirror reflection in daylight. They and ε are means over polarisations. The film is free-standing and has that mean ε, and the sunlight is AM1.5G. The sphere is far smaller than the wavelength, and a value for a range is a mean over photon energy. The dip is the lowest clear local minimum from 390 to 750 nm, and its place is only rough.", "The lowest plasmon is taken as the first energy at which ε₁ rises through zero with an ε₂ under 2, or under 5 if that zero is sharp."], "values": {"unscreened_plasma_energy_of_free_electrons_eV": 5.24, "least_unscreened_plasma_energy_over_polarisations_eV": 4.75, "polarisation_of_plasmon_and_onset": "across c", "lowest_plasmon_eV": null, "interband_onset_eV": null, "reflectance_percent": {"450 nm": 61, "550 nm": 59, "633 nm": 61, "650 nm": 62}, "permittivity_at_633_nm": {"ε1": -3.7, "ε2": 27}, "dip_in_reflectance": {"wavelength_nm": 540, "reflectance_percent": 59}, "interband_ε2": {"0.5 eV": 82, "0.75 eV": 52, "1 eV": 38, "1.25 eV": 37, "1.5 eV": 37, "2 eV": 27, "3 eV": 22, "5 eV": 6.1}, "plasmonic_quality_−ε1/ε2_at_633_nm": 0.13, "colour_CIELAB": {"L*": 82, "a*": 2, "b*": -2, "C*": 3}, "sunlight_absorbed_by_an_opaque_piece_percent": 34, "daylight_through_a_10_nm_film_percent": 16, "width_of_hyperbolic_range_eV": 0.0, "absorption_of_a_small_sphere_in_water_um2_per_um3": {"400 to 700 nm": 10, "700 to 1350 nm": 3.9}, "mean_interband_ε2_from_800_to_2500_nm": 45}, "structure": {"cell": {"a": 8.339, "c": 3.947}, "sites": [["Ta", "2a", 0, 0, 0], ["Pd", "8i", 0.3303, 0, 0], ["Pt", "8h", 0.3369, 0.3369, 0]], "relaxed_in": "r²SCAN", "starting_structure": "a guess, made by putting other elements into another crystal's structure, and relaxing or resizing it with learned potentials"}, "ground_state": {"method": "r²SCAN", "program": "dft", "energy_above_hull_meV_per_atom": 0, "magnetic_order": "none"}, "notes_on_the_results": {"notes": ["The free electrons' plasma energy is 5.24 eV (5.5 across c and 4.7 along c). The plasmon is given for light polarised across c, where the crystal conducts best. That polarisation's ε₁ first rises through zero at 8.23 eV, but with an ε₂ of 3.2 that is too damped to count as a plasmon. With such a loss a zero counts only if its width is under a fifth of its energy, and this one's width is 6.01 eV. That polarisation has no plasmon up to 24 eV.", "For light polarised across c, the ε₂ of the transitions between bands is already over 1 at 0.3 eV, the lowest energy that is looked at, so no onset is given.", "At 633 nm, depending on the polarisation, it reflects 60% across c and 64% along c, a contrast of 4 points.", "The absorption of a small sphere of it in water has no strong, clear peak between 0.5 and 5 eV, but rises to 88 μm² per μm³ by 5 eV. The sphere's plasmon needs ε₁ near −3.5 and a small ε₂.", "From 2.26 eV to 2.41 eV, ε₁ is negative for one polarisation and positive for another. But to count as hyperbolic it has to be larger in size than ε₂ in both, and no such range is 0.05 eV wide. Within that stretch it comes nearest at 2.36 eV, where ε is −2.7 + 26i across c and 1.4 + 28i along c."]}, "run_times": {"this_property": ["r²SCAN single point with independent-particle optics (9 atoms, 648 k-points, 169 bands, k·p interpolation between the k-points): 2.1 min on 4 vCPUs (AMD EPYC)."]}}